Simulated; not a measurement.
{"formula": "BiCdInCl6", "space_group": "P-31c", "property": "refractive index and optical absorption", "method": {"name": "r²SCAN with spin–orbit coupling, by independent particles, with the shift that would give HSE06's gap without the coupling, and without excitons, local fields or phonons", "program": "dft", "known_error": "In our tests it missed 15 measured gaps of compounds of Tl, Pb or Bi by 0.4 eV on average, mostly too low, and eight refractive indices were 4% too high."}, "notes": ["Each transition is smeared by 0.1 eV, which limits how well an onset is placed.", "The remaining notes are on the crystal's structure and ground state.", "Without spin–orbit coupling, the gap in r²SCAN+rVV10 of a compound of Pb, Bi or Po can be far wider than the real one, as it is in PbTe and Bi₂Te₃.", "With spin–orbit coupling a gap in r²SCAN+rVV10 is usually too narrow, so it needn't be nearer the real one than the gap without."], "values": {"refractive_index_at_long_wavelengths": 2.04, "electronic_permittivity": 4.17, "refractive_index_at_589_nm": 2.19, "birefringence_at_long_wavelengths": 0.009, "birefringence_at_589_nm": 0.003, "abbe_number": null, "onset_of_direct_absorption_at_1_per_μm_eV": 2.56, "onset_above_band_gap_eV": 0.06, "onset_of_direct_absorption_at_10_per_μm_eV": 2.76, "direct_absorption_at_589_nm_per_μm": 0, "efficiency_of_an_ideal_solar_cell_0.5_μm_thick_by_direct_absorption_percent": 9.7}, "structure": {"cell": {"a": 6.943, "c": 13.209}, "sites": [["Bi", "2c", "1/3", "2/3", 0.25], ["Cd", "2d", "2/3", "1/3", 0.25], ["In", "2b", 0, 0, 0], ["Cl", "12i", 0.0096, 0.3757, 0.6337]], "relaxed_in": "r²SCAN+rVV10", "starting_structure": "a calculated one from the Alexandria database"}, "ground_state": {"method": "r²SCAN+rVV10", "program": "dft", "energy_above_hull_meV_per_atom": 82, "magnetic_order": "none"}, "notes_on_the_results": {"notes": ["Every transition is moved up by 0.46 eV, which without the coupling would make the least direct gap 3.67 eV, as in HSE06. The coupling narrows r²SCAN's least direct gap by 1.12 eV, to 2.09 eV, which the shift makes 2.55 eV. It narrows r²SCAN's band gap by 1.04 eV, and the same change turns the 3.54 eV in HSE06 into 2.50 eV.", "The polarisations' onsets lie close together: their spread, from where one reaches 1 per μm to where all do, is 0.03 eV.", "Up to 10 eV, the mean ε₂, smoothed by 0.1 eV, has peaks of 2.3 at 2.9 eV, 3.5 at 4.2 eV and 5.4 at 6.0 eV.", "The mean index rises by 0.2599 from 656 to 486 nm, for an Abbe number of 4.6, which doesn't count, since the crystal absorbs at or near those wavelengths.", "Sunlight (AM1.5G) offers 6.2 mA/cm² above the band gap of 2.50 eV, of which a film 500 nm thick on a mirror, with no reflection at its front, absorbs 4.8. With only the radiative loss of a perfect absorber with that gap, a film's efficiency would be 9.7%.", "Without the coupling, by the same functional and shift, absorption would reach 1 per μm at 3.67 eV, which is 0.13 eV above its band gap of 3.54 eV; the index at 589 nm would be 2.09; the Abbe number would be 14.7; a film's efficiency would be 0.6%."]}, "run_times": {"this_property": ["r²SCAN single point, 2 runs (18 atoms): 16 s (75 k-points) and 18 s (32 k-points) on 4 vCPUs (Intel Xeon).", "r²SCAN single point with band energies, 3 runs (18 atoms, 32 k-points): from 12 s (bands at 25 k-points) to 17 s (bands at 31 k-points) on 16 vCPUs (Intel Xeon), summing to 42 s.", "HSE06 single point with band energies (18 atoms, 12 k-points, bands at 5 k-points): 69 s on 16 vCPUs (Intel Xeon).", "r²SCAN+SOC single point with band energies (18 atoms, 32 k-points, with a search for the band edges over many further k-points): 16 s on 16 vCPUs (Intel Xeon).", "r²SCAN+SOC single point with independent-particle optics (18 atoms, 48 k-points, 1,296-point k-mesh for the optics, 374 bands): 21 min on 16 vCPUs (Intel Xeon).", "r²SCAN single point with independent-particle optics (18 atoms, 48 k-points, 1,296-point k-mesh for the optics, 187 bands): 97 s on 16 vCPUs (Intel Xeon).", "r²SCAN single point with independent-particle optics (18 atoms, 48 k-points, 187 bands, k·p interpolation between the k-points): 2.0 min on 4 vCPUs (Intel Xeon).", "Together these used 6.8 vCPU-hours."]}}